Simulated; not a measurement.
{"formula": "NaTbSi2O6", "space_group": "P2_1/c", "property": "effective masses", "method": {"name": "r²SCAN without spin–orbit coupling or phonons, as the bare bands' conductivity masses, averaged over each edge's carriers at 300 K", "program": "Our DFT code and BoltzTraP2 26.3.1"}, "notes": ["A carrier's mass is the harmonic mean over directions.", "The distance to the next band is the least at one k-point, among the states within 0.1 eV of the edge.", "Real 4f levels, which are left out, can lie within the gap, and then take the place of a band edge.", "Coordinates of k are in the reciprocal axes of the conventional cell.", "The remaining notes are on the crystal's structure and ground state.", "Tb is calculated as trivalent, with its 4f electrons held in the core, so their moment and levels are left out. Its PAW file is pslibrary's, regenerated with an added f projector that was set by agreement with VASP.", "Tb's filled 4f level can really lie above the anions' bands, and narrow the gap greatly.", "The gap in r²SCAN is usually too narrow, unless a real 4f level lies inside it."], "caution": "Some of these results are doubtful; see the notes after them.", "values": {"electron_mass_mₑ": 0.5, "electron_masses_by_direction_mₑ": {"along c": 0.49, "along b": 0.5, "normal to the bc plane": 0.51}, "electron_density_of_states_mass_mₑ": 0.5, "effective_density_of_conduction_states_at_300_K_per_cm3": 8.8e+18, "conduction_bottom_at": "Γ", "distance_to_the_next_conduction_band_eV": 0.66, "hole_mass_mₑ": 6.4, "hole_masses_by_direction_mₑ": {"at 18° from [10−1]": 4.0, "at 2° from [101]": 6.2, "along b": 17}, "hole_density_of_states_mass_mₑ": 11, "effective_density_of_valence_states_at_300_K_per_cm3": 9.1e+20, "valence_top_at": "zone-boundary point k = (0, 0.5, 0.5)", "distance_to_the_next_valence_band_eV": 0.0}, "structure": {"cell": {"a": 5.42, "b": 13.767, "c": 7.614, "beta": 109.69}, "sites": [["Na", "4e", 0.1357, 0.2287, 0.0521], ["Tb", "4e", 0.0189, 0.5073, 0.7523], ["Si", "4e", 0.4187, 0.6374, 0.0669], ["Si", "4e", 0.4286, 0.6412, 0.6429], ["O", "4e", 0.2015, 0.5615, 0.0802], ["O", "4e", 0.2121, 0.5673, 0.5157], ["O", "4e", 0.268, 0.136, 0.8337], ["O", "4e", 0.2856, 0.1239, 0.3027], ["O", "4e", 0.3147, 0.7482, 0.0813], ["O", "4e", 0.3868, 0.6229, 0.8451]], "relaxed_in": "r²SCAN", "starting_structure": "a calculated one from the Materials Project"}, "ground_state": {"method": "r²SCAN", "program": "our DFT code", "energy_above_hull_meV_per_atom": 0, "magnetic_order_without_4f_moments": "none"}, "notes_on_the_results": {"notes": ["The valence band comes within 0.02 eV of its top at Γ too.", "Two bands meet at the valence top, to within 5 meV."], "on_the_method": {"known_error": "We have no test on bands as narrow as its holes', whose masses depend strongly on the functional, and whose real carriers often hop as small polarons."}}, "run_times": {"this_property": ["Our DFT code, r²SCAN single point with band energies, 6 runs (40 atoms, 20 k-points): from 16 s (bands at 35 k-points) to 1.9 min (bands at 320 k-points) on 16 vCPUs (AMD EPYC), summing to 5.4 min.", "Our DFT code, r²SCAN single point with band energies (40 atoms, 20 k-points, bands at 1 k-point): 27 s on 4 vCPUs (AMD EPYC).", "BoltzTraP2, band interpolation and Boltzmann transport (40 atoms, 13 bands, 456 irreducible k-points): 20 s on 4 vCPUs (AMD EPYC).", "Together these used 90 vCPU-minutes."]}}